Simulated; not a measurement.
{"formula": "La8CoPdPt2", "space_group": "P2/m", "property": "plasma frequency and Fermi velocity", "method": {"name": "r²SCAN", "program": "The DFT code and BoltzTraP2 26.3.1", "known_error": "In our tests on 28 metals, its plasma frequencies missed the measured ones by 13% in the median and were mostly too high, most of all in the magnets Fe and FeSn, at 1.7 and 2.6 times the measured."}, "notes": ["BoltzTraP2 interpolated the bands from 1161 irreducible k-points. The sums over the Fermi surface are at 300 K, without spin–orbit coupling. The plasma frequency is Drude's, unscreened. All electrons are taken to have one mean free path λ, which isn't calculated. Correlations that make electrons heavier are left out.", "These are the figures of the magnetic order that is given, and can change much with that order.", "The remaining notes are on the crystal's structure and ground state.", "r²SCAN puts the magnetic metals Cr, Fe and Co too low in energy beside many of their compounds, so one that has been made can seem unstable, most of all where that element is among its competing phases."], "caution": "The crystal's structure or ground state is in some doubt; see the notes after the results.", "structure": {"cell": {"a": 6.245, "b": 8.875, "c": 6.97, "beta": 89.65}, "sites": [["La", "2m", 0.3801, 0, 0.7487], ["La", "2n", 0.4009, 0.5, 0.7486], ["La", "4o", 0.109, 0.232, 0.2354], ["Co", "1a", 0, 0, 0], ["Pd", "1b", 0, 0.5, 0], ["Pt", "2l", 0.5, 0.2504, 0.5]], "relaxed_in": "r²SCAN", "starting_structure": "a calculated one from the Alexandria database"}, "values": {"plasma_frequency_eV": 1.97, "rms_fermi_velocity_1e5_m_per_s": 2.62, "resistivity_times_mean_free_path_1e-16_ohm_m2": 36.4, "lowest_plasma_frequency_eV": 1.7, "highest_plasma_frequency_eV": 2.32, "resistivity_times_mean_free_path_along_best_axis_1e-16_ohm_m2": 28.0, "resistivity_times_mean_free_path_along_worst_axis_1e-16_ohm_m2": 46.7, "spin_polarisation_of_current_percent": -13}, "ground_state": {"method": "r²SCAN", "program": "dft", "energy_above_hull_meV_per_atom": 102, "magnetic_order": "ferromagnetic", "kind_of_order_is_decided_in_this_method": false}, "notes_on_the_results": {"notes": ["The plasma frequency is 2.32 eV at 4° from the normal to the bc plane, 1.84 at 4° from c and 1.70 along b, with a root mean square of 1.97.", "The resistivity times λ is 28.0 × 10⁻¹⁶ Ω m² at 2° from the normal to the bc plane, 39.3 at 2° from c and 46.7 along b, with a harmonic mean of 36.4.", "The mean plasma frequency is 1.30 eV for the majority spin and 1.48 eV for the minority spin, which add in squares. In these sums the two spins have 0.35 and 0.35 states per eV and atom, with root-mean-square velocities of 2.46 and 2.77 × 10⁵ m/s. With one relaxation time, the current's spin polarisation is 13%, in favour of the minority spin.", "The remaining notes are on the crystal's structure and ground state.", "The magnetic order is undecided, since a rougher run with opposed spins, which are slight within the atomic spheres, ended near or below parallel spins and wasn't followed up. DFT often gives a metal weak moments that the real one lacks, so this one's may not be real."]}, "run_times": {"this_property": ["r²SCAN single point with band energies, 9 runs (12 atoms, 224 k-points, spin-polarised): from 89 s to 7.8 min (both of those: bands at 320 k-points) on 16 vCPUs, summing to 33 min.", "BoltzTraP2, band interpolation and Boltzmann transport, 4 runs (12 atoms): from 4 s (20 bands, 65 irreducible k-points) to 9 s (22 bands, 1,161 irreducible k-points) on 4 vCPUs (AMD EPYC), summing to 24 s.", "Together these used 8.7 vCPU-hours."]}}